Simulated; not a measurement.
{"formula": "K2GeAs2", "space_group": "Ibam", "property": "point defect", "of": {"defect": "As vacancy"}, "method": {"name": "HSE06 supercell at one k-point, with the atoms held where r²SCAN+rVV10 left them after a search in PBEsol, and corrected for its size", "program": "VASP 6.6.1, with our DFT code for the band gap and the permittivities, and pydefect 0.10.1 for the correction", "known_error": "Seven anion vacancies' levels were 0.5 eV from measured ones on average."}, "notes": ["Charges from +3 to −1 were calculated, in a supercell of 50 atoms whose images lie 12.3 Å apart. There, at one mean-value k-point, away from Γ, VASP relaxed 13 defect structures with PBEsol, and then, with r²SCAN+rVV10, the best at each charge that the defect held. A relaxation stops, often at its first step in the second functional, once it is predicted to gain under 4 meV more in the first or 8 meV in the second, and that gain is counted. One that runs out of steps may have up to 50 meV left. The size correction (after Kumagai and Oba) uses a static permittivity of 7.2 to 16.5 by axis."], "caution": "The crystal's structure or ground state is in some doubt; see the notes after the results.", "structure": {"cell": {"a": 6.957, "b": 13.291, "c": 6.528}, "sites": [["K", "8j", 0.1662, 0.3575, 0], ["Ge", "4a", 0, 0, 0.25], ["As", "8j", 0.1736, 0.1039, 0]], "relaxed_in": "r²SCAN+rVV10", "starting_structure": "a measured one from the Crystallography Open Database"}, "values": {"host_band_gap_eV": 1.57, "stable_charges": [1, 0, -1], "transition_levels": [{"charges": "+1/0", "above_valence_band_eV": 0.65, "below_conduction_band_eV": 0.92}, {"charges": "0/-1", "above_valence_band_eV": 0.9, "below_conduction_band_eV": 0.67}]}, "ground_state": {"method": "r²SCAN+rVV10", "program": "our DFT code", "energy_above_hull_meV_per_atom": 0, "magnetic_order": "none"}, "notes_on_the_results": {"notes": ["VASP then ran HSE06 on four of the defect's structures and on the perfect cell, with the atoms held. Those are the states that were stable in r²SCAN or might become so, and the hybrid hasn't tested any other charge. The valence-band top is the perfect cell's highest level, moved by r²SCAN's step from its k-point to the true top, and the gap of 1.6 eV is HSE06's by our DFT code.", "As the Fermi level rises through the gap, the defect's charge goes from +1 to 0, then −1. (+1/0) lies 0.65 eV above the valence-band top and 0.92 eV below the conduction-band bottom. (0/−1) lies 0.90 eV above the valence-band top and 0.67 eV below the conduction-band bottom.", "Counting from the valence-band top, the study from r²SCAN+rVV10's energies, in the same gap, has (+1/0) at 0.50 eV; (0/−1) at 0.86 eV.", "At a charge of +1, its 2 nearest Ge (at first 2.46 Å away) move about 0.1 Å inwards. At a charge of 0, with one unpaired electron and 75% of the atoms' spin on two Ge and four As, its 2 nearest Ge (at first 2.46 Å away) move about 0.2 Å inwards. At a charge of −1, its 2 nearest Ge (at first 2.46 Å away) move about 0.3 Å inwards.", "The remaining notes are on the crystal's structure and ground state.", "At its size, the gap in r²SCAN+rVV10 is typically 20 to 40% too narrow, by our tests, and can be under half the real one."]}, "run_times": {"this_property": ["Our DFT code, r²SCAN single point, 2 runs (10 atoms): 6 s (32 k-points) and 16 s (128 k-points) on 4 vCPUs (AMD EPYC).", "Our DFT code, r²SCAN single point with band energies, 3 runs (10 atoms, 32 k-points): from 12 s (bands at 17 k-points) to 22 s (bands at 61 k-points) on 4 vCPUs (AMD EPYC), summing to 46 s.", "Our DFT code, HSE06 single point with band energies (10 atoms, 48 k-points, bands at 2 k-points): 22 min on 16 vCPUs (Intel Xeon).", "Our DFT code, r²SCAN single point with band energies (10 atoms, 75 k-points, bands at 4 k-points): 14 s on 4 vCPUs (Intel Xeon).", "Our DFT code, r²SCAN DFPT Γ-point phonons, permittivity and Born charges with their ground state (10 atoms, 75 k-points, further k-points of its own for the field's response): 53 s on 16 vCPUs (Intel Xeon).", "pydefect, finite-size charge corrections, 17 runs: 2 to 3 s each on 4 vCPUs, summing to 44 s.", "Its runs, timed or not, include those on the perfect crystal, and the semilocal search for the defect's structures."]}}